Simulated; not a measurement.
{"reaction": "[In(H₂O)₆]³⁺ + HPO₄²⁻ ⇌ [In(HPO₄)(H₂O)₅]⁺ + H₂O", "what": "Binding of HPO₄²⁻, to give In(III) with 1 × phosphate, at a net charge of +1", "ligand": {"name": "phosphate", "as_a_neutral_molecule": "H₃PO₄", "SMILES_without_its_movable_protons,_and_with_its_donors_numbered": "[O-:1]P([O-:2])([O-:3])=[O:4]"}, "about": "An equilibrium in water at 25 °C and infinite dilution, of the sort that decides what wet etches, cleans and polishes dissolve and keep in solution. A complex here has one central atom, and is given in its lowest form found, with whatever number of bound waters that has. Ions and ligands are crossed to fill series, so many of these species would really precipitate, polymerise or react further, or form too slowly to be seen, and none of that is considered.", "series": ["Binding of HPO₄²⁻, to give M(III) with 1 × phosphate, at a net charge of +1", "Binding of L, with a charge of −2, to give In(III) with 1 × L, at a net charge of +1", "Binding of HPO₄²⁻, to give In(III) with n × phosphate, at a net charge of +3 − 2n"], "method": {"solvent": "There are two models of the water, both inside a continuum. The fuller one gives each solute 12 explicit outer waters, beyond any that are bound to its centre. The other has no outer waters. The continuum has no hydrogen bonds, and hydrates small or highly charged ions too weakly, so without outer waters a reaction that neutralises charge is often too favourable by many powers of ten.", "structures": "The learned potential OrbMol-v2, with a cheap continuum and corrections from DFT, searched the number of bound waters, the donors, the protons' places, the shape and the conformation. The lowest forms were then relaxed in B3LYP-D4 by PySCF, in C-PCM water with SMD's radii, with def2-SVP on H to F, def2-TZVP on heavier atoms (less the main groups' f functions), and diffuse functions on N, chalcogens and halogens. They were ranked by their free energy in ωB97M-V, the main method, less 8 kJ/mol for each bound water, which is our estimate of its gain from outer waters. The lowest was given outer waters, as were any close second and any likely form with one or two more bound waters, which may last only among outer ones. The lowest of those was then taken, by that method and the potential's vibrations, or by DFT's own where those were in doubt. It's used in every method. The model with no outer waters uses the form from which that cluster was begun, which needn't be its own lowest. Except under its clusters, a species is described below as it is with no outer waters.", "outer_waters": "The learned potential searched about 250 arrangements of the outer waters on that form, and B3LYP-D4 relaxed the whole of the likeliest cluster in which the solute keeps its protons and ligands. Its vibrations are from one-sided differences of DFT's forces, less the potential's estimate of their anharmonic error. A solute X has the chemical potential of X(H₂O)₁₂, less that of (H₂O)₁₂ at a twelfth of the liquid's concentration. One minimum so stands for the liquid's many arrangements. Bound waters may come off as it relaxes, which leaves more than 12 outer ones, and those further ones are subtracted at water's own chemical potential. The solute's conformation isn't searched again among the waters, so it may keep an inner hydrogen bond that they would really open. A free ligand, or an ion with only water's ligands, usually has the mean of two or three independent searches. Any CCSD(T) value with outer waters is ωB97M-V's, plus what CCSD(T) changes in the reaction without them, in which each proton is for this counted as H₃O⁺ less H₂O. There is none if a species has another form among the waters.", "free_energies": "All methods share the terms for nuclear motion: a rigid rotor with B3LYP-D4's unscaled harmonic vibrations, from differences of its forces, with Grimme's free-rotor entropy for modes under about 100 cm⁻¹. Small imaginary wavenumbers, which waters' nearly free turns often give, count as real. The terms include the spin's multiplicity and the symmetry number, which for a complex and its clusters is that of its donors on the nearest ideal polyhedron, halved if it's chiral and its ligand isn't. A linear complex has the whole molecule's, if that is larger. Other forms, conformers and orbital degeneracy aren't counted. Solutes are at 1 mol/L, and water is the pure liquid.", "energies": "Final energies are single points by PySCF, in the def2-TZVPD basis with density fitting, in SMD's continuum of water at 25 °C, with SMD18's radii for Br and I and at least 2 Å for each metal. Elements past Kr have def2's scalar-relativistic core potentials, and there is no other relativity, no spin–orbit coupling and no counterpoise correction. The second continuum is C-PCM, with 1.2 times the van der Waals radii (1.32 Å for H, and at least 2.4 Å for metals) and no surface tensions. The values in a vacuum are on the same structures. There most ions with two or more negative charges don't bind their last electrons, which only the basis holds in. CCSD(T) is a composite estimate of its basis limit in a vacuum, with ωB97M-V's solvation energy added: Hartree–Fock in quadruple zeta, MP2's correlation extrapolated from triple and quadruple zeta (both by PySCF), and Psi4's DLPNO-CCSD(T) less its local MP2 in triple zeta, with its normal cut-offs, but for a tight one on pairs and looser ones on triples. The bases are jun-cc-pV(n+d)Z for H, B to F and Al to Cl, cc-pwCVnZ for the d block, and aug-cc-pwCVnZ less its highest diffuse shell for the heavier p block, with core potentials from Cu on. The d block's outer cores and the heavier p block's d shells are correlated, and other cores are frozen. On 14 small reactions of ours, the local approximation was 0.014 eV (0.6% of their mean size) from canonical CCSD(T) on average, and at most 0.04 eV (3%), and bound every complex a little too weakly.", "water": "With outer waters, a water molecule's chemical potential is the step from (H₂O)₁₂ to (H₂O)₁₃, by the means of about 16 searches of each. Without them, it's that of one molecule in the continuum, at 55.34 mol/L.", "properties": "Charges, spins and Wiberg's bond orders are of ωB97M-V's orbitals in SMD, in intrinsic atomic orbitals that are built on the free atoms' Hartree–Fock orbitals. The frontier levels are that calculation's too, where the lowest empty one is often a diffuse state, and the dipole is about the centre of mass.", "tests": "Of 464 species that were searched again with twice the starts, 13 came out over 14 kJ/mol lower with outer waters, which is 2.5 powers of ten in a constant, and 13 as much higher. The largest fall was 25 kJ/mol. Of 925 searches of outer waters on ions that had several, 1 ended over 25 kJ/mol above their middle one, or the lower of two. Such a stray is left out, but wouldn't be noticed in a complex with a ligand, which nearly always has only one. In 189 reactions with no outer waters, ωB97M-V/def2-QZVPPD was 2.9 kJ/mol from the main method on average (4.2% of their free energies' mean size). In 189 reactions with no outer waters, ωB97M-V by Psi4 was 0.9 kJ/mol from the main method on average (1.3% of their free energies' mean size).", "runs": "The runs below include those on rival forms, whose warnings needn't apply to the forms that are used."}, "results": [{"model": "with 12 outer waters", "equation": "[In(H₂O)₆]³⁺ + HPO₄²⁻ ⇌ [In(HPO₄)(H₂O)₅]⁺ + H₂O", "known_error": "Against 553 binding constants that were measured, or follow from measured constants, ωB97M-V's values with 12 outer waters were 2.5 powers of ten off on average (50% of their mean size), with a mean error of +1.8. The other methods' average misses were: PBE0-D3(BJ) 3.3, r²SCAN-D4 2.9, CCSD(T) 2.5 (on 131). Between like-charged cases that differ only in the ion or the ligand, the 2741 changes were off by 67% of their measured mean size, and 92% of the 1754 of a power of ten or more had the right sign. Within one oxidation state, the 2708 changes were off by 67% of their measured mean size, and 92% of the 1736 of a power of ten or more had the right sign. The check of ωB97M-V, whose marks were 2 powers of ten, 50% and 85%, was missed. For the 270 with a ligand that we class, like this one, as binding by one donor, the mean error was +0.3, with a standard deviation of 1.9. For the 22 with this case's charges, the mean error was +1.6, with a standard deviation of 1.7. For the 17 with this ion, the mean error was +0.4, with a standard deviation of 2.4. For the 30 with this ligand, the mean error was −0.5, with a standard deviation of 2.0.", "scatter": "Independent searches of one solute's outer waters scatter by about 6 kJ/mol, which here is a standard deviation of about 1.4 in the value.", "log₁₀ K of binding": {"ωB97M-V": 6.9, "PBE0-D3(BJ)": 8.1, "r²SCAN-D4": 7.3, "CCSD(T)": 8.2}, "agreement": "The 4 methods agree in sign, and span 1.3, or 19% of ωB97M-V's value. They share the structures and the model of the water, whose errors aren't in that spread."}, {"model": "with no outer waters", "equation": "[In(H₂O)₆]³⁺ + HPO₄²⁻ ⇌ [In(HPO₄)(H₂O)₅]⁺ + H₂O", "known_error": "Against 553 binding constants that were measured, or follow from measured constants, ωB97M-V's values with no outer waters were 9.3 powers of ten off on average (185% of their mean size), with a mean error of +9.3. The other methods' average misses were: PBE0-D3(BJ) 10.0, r²SCAN-D4 10.1, LC-ωPBE-D3(BJ) 10.4, CCSD(T) 9.1 (on 188). Between like-charged cases that differ only in the ion or the ligand, the 2741 changes were off by 121% of their measured mean size, and 93% of the 1754 of a power of ten or more had the right sign. Within one oxidation state, the 2708 changes were off by 120% of their measured mean size, and 93% of the 1736 of a power of ten or more had the right sign. The check of ωB97M-V, whose marks were 2 powers of ten, 50% and 85%, was missed. For the 270 with a ligand that we class, like this one, as binding by one donor, the mean error was +6.9, with a standard deviation of 5.1. For the 22 with this case's charges, the mean error was +14.4, with a standard deviation of 6.3. For the 17 with this ion, the mean error was +11.2, with a standard deviation of 5.1. For the 30 with this ligand, the mean error was +6.5, with a standard deviation of 3.8.", "log₁₀ K of binding": {"ωB97M-V": 21.2, "PBE0-D3(BJ)": 22.6, "r²SCAN-D4": 23.0, "LC-ωPBE-D3(BJ)": 21.5, "CCSD(T)": 22.6}, "agreement": "The 5 methods agree in sign, and span 1.8, or 8% of ωB97M-V's value. They share the structures and the model of the water, whose errors aren't in that spread.", "in_another_continuum": {"ωB97M-V in C-PCM": 36.4}}], "free_energy's_parts_kJ_per_mol": {"ωB97M-V energy in a vacuum": -2511.6, "ωB97M-V SMD solvation": 2365.6, "B3LYP-D4 nuclear motion, with spin and symmetry": 24.8, "total with no outer waters": -121.3, "ωB97M-V change to the model with outer waters": 81.9, "total with 12 outer waters": -39.3}, "species": [{"species": "[In(H₂O)₆]³⁺", "spin": "singlet", "coordination_number": 6, "shape": "octahedral", "bonds_to_the_centre": [{"donor": "H₂O", "B3LYP-D4_lengths_Å": [2.191, 2.192, 2.193, 2.193, 2.197, 2.199], "ωB97M-V_bond_orders": [0.33, 0.33, 0.33, 0.33, 0.33, 0.33]}], "ωB97M-V_charges_e": {"In": 1.79, "H₂O, on average": 0.2}, "most_positive_proton": {"on": "O", "ωB97M-V_charge_e": 0.451, "B3LYP-D4_bond_length_Å": 0.974}, "ωB97M-V_levels_eV": {"highest filled": -13.05, "lowest empty": -0.287}, "ωB97M-V_dipole_D": 6.04, "ωB97M-V_SMD_solvation_energy_kJ_per_mol": -1974.4, "CCSD_T1_diagnostic": 0.0109, "B3LYP-D4_zero_point_energy_kJ_per_mol": 389.9, "symmetry_number": 24, "searched": {"relaxations by the learned potential": 264, "constitutions ranked by DFT": 9, "forms that DFT began to relax": 6}, "other_forms": [{"form": "[In(H₂O)₇]³⁺", "spin": "singlet", "shape": "capped trigonal prismatic", "donors": {"H₂O": 7}, "free_energy_above_it_with_no_outer_waters_kJ_per_mol": {"ωB97M-V": 15.3, "PBE0-D3(BJ)": 21.7, "r²SCAN-D4": 11.4, "LC-ωPBE-D3(BJ)": 23.9}}, {"form": "[In(H₂O)₈]³⁺", "spin": "singlet", "shape": "square antiprismatic", "donors": {"H₂O": 8}, "free_energy_above_it_with_no_outer_waters_kJ_per_mol": {"ωB97M-V": 23.5, "PBE0-D3(BJ)": 35.5, "r²SCAN-D4": 18.6, "LC-ωPBE-D3(BJ)": 40.1}}], "forms_compared_with_outer_waters": {"about": "Each is from its own search, and as DFT left it. Their free energies are by ωB97M-V and the learned potential's vibrations, and are unsure by about 10 kJ/mol. ", "forms": [{"form": "[In(H₂O)₆]³⁺", "spin": "singlet", "shape": "octahedral", "donors": {"H₂O": 6}, "free_energy_kJ_per_mol": 0}, {"form": "[In(H₂O)₈]³⁺", "spin": "singlet", "shape": "dodecahedral", "donors": {"H₂O": 8}}]}, "its_clusters_with_outer_waters": [{"hydrogen_bonds_given_to_the_outer_waters": 12, "hydrogen_bonds_taken_from_them": 3, "ωB97M-V_charge_on_them_e": 0.91, "B3LYP-D4_bonds_to_the_centre_Å": {"H₂O": [2.196, 2.199, 2.2, 2.203, 2.204, 2.215]}, "ωB97M-V_chemical_potential_less_that_with_no_outer_waters_kJ_per_mol": -68.6}, {"hydrogen_bonds_given_to_the_outer_waters": 12, "hydrogen_bonds_taken_from_them": 2, "ωB97M-V_charge_on_them_e": 0.98, "B3LYP-D4_bonds_to_the_centre_Å": {"H₂O": [2.168, 2.185, 2.198, 2.198, 2.219, 2.233]}, "ωB97M-V_chemical_potential_less_that_with_no_outer_waters_kJ_per_mol": -74.7}]}, {"species": "HPO₄²⁻", "spin": "singlet", "the_ligands'_movable_protons_are_on": {"phosphoryl O": 1}, "most_positive_proton": {"on": "O", "ωB97M-V_charge_e": 0.405, "B3LYP-D4_bond_length_Å": 0.97}, "ωB97M-V_most_negative_donor's_charge_e": -1.22, "ωB97M-V_levels_eV": {"highest filled": -8.876, "lowest empty": 1.12}, "ωB97M-V_dipole_D": 5.08, "ωB97M-V_SMD_solvation_energy_kJ_per_mol": -1017.7, "CCSD_T1_diagnostic": 0.0162, "B3LYP-D4_zero_point_energy_kJ_per_mol": 65.9, "symmetry_number": 1, "searched": {"relaxations by the learned potential": 176, "constitutions ranked by DFT": 1, "forms that DFT began to relax": 3}, "its_clusters_with_outer_waters": [{"hydrogen_bonds_given_to_the_outer_waters": 1, "hydrogen_bonds_taken_from_them": 10, "ωB97M-V_charge_on_them_e": -0.66, "ωB97M-V_chemical_potential_less_that_with_no_outer_waters_kJ_per_mol": -61.8}, {"hydrogen_bonds_given_to_the_outer_waters": 1, "hydrogen_bonds_taken_from_them": 8, "ωB97M-V_charge_on_them_e": -0.56, "ωB97M-V_chemical_potential_less_that_with_no_outer_waters_kJ_per_mol": -60.8}, {"hydrogen_bonds_given_to_the_outer_waters": 1, "hydrogen_bonds_taken_from_them": 10, "ωB97M-V_charge_on_them_e": -0.68, "ωB97M-V_chemical_potential_less_that_with_no_outer_waters_kJ_per_mol": -68.3}]}, {"species": "[In(HPO₄)(H₂O)₅]⁺", "spin": "singlet", "coordination_number": 6, "shape": "octahedral", "opposite_each_other": ["H₂O and H₂O", "H₂O and H₂O", "H₂O and phosphoryl O of HPO₄"], "bonds_to_the_centre": [{"donor": "phosphoryl O of HPO₄", "B3LYP-D4_lengths_Å": [2.101], "ωB97M-V_bond_orders": [0.47]}, {"donor": "H₂O", "B3LYP-D4_lengths_Å": [2.213, 2.215, 2.215, 2.223, 2.224], "ωB97M-V_bond_orders": [0.31, 0.32, 0.31, 0.32, 0.31]}], "ωB97M-V_charges_e": {"In": 1.68, "HPO₄": -1.44, "H₂O, on average": 0.15}, "the_ligands'_movable_protons_are_on": {"phosphoryl O": 1}, "most_positive_proton": {"on": "O", "ωB97M-V_charge_e": 0.447, "B3LYP-D4_bond_length_Å": 0.974}, "ωB97M-V_levels_eV": {"highest filled": -10.073, "lowest empty": 0.011}, "ωB97M-V_dipole_D": 29.12, "ωB97M-V_SMD_solvation_energy_kJ_per_mol": -595.7, "CCSD_T1_diagnostic": 0.0133, "B3LYP-D4_zero_point_energy_kJ_per_mol": 397.6, "symmetry_number": 4, "searched": {"relaxations by the learned potential": 660, "constitutions ranked by DFT": 65, "forms that DFT began to relax": 14}, "other_forms": [{"form": "[In(HPO₄)(H₂O)₆]⁺", "spin": "singlet", "shape": "pentagonal bipyramidal", "donors": {"phosphoryl O of HPO₄": 1, "H₂O": 6}, "the_ligands'_movable_protons_are_on": {"phosphoryl O": 1}, "free_energy_above_it_with_no_outer_waters_kJ_per_mol": {"ωB97M-V": 21.8, "PBE0-D3(BJ)": 27.0, "r²SCAN-D4": 19.4, "LC-ωPBE-D3(BJ)": 29.9}}, {"form": "[In(HPO₄)(H₂O)₄]⁺", "spin": "singlet", "shape": "octahedral", "donors": {"phosphoryl O of HPO₄": 2, "H₂O": 4}, "the_ligands'_movable_protons_are_on": {"phosphoryl O": 1}, "free_energy_above_it_with_no_outer_waters_kJ_per_mol": {"ωB97M-V": 11.6, "PBE0-D3(BJ)": 16.8, "r²SCAN-D4": 20.4, "LC-ωPBE-D3(BJ)": 11.6}}], "B3LYP-D4_harmonic_wavenumbers_cm⁻¹": "45 56 66 70 77 88 104 112 118 122 127 131 150 200 207 250 278 307 328 361 365 379 398 409 435 451 478 480 494 497 531 557 642 656 672 678 688 826 925 989 1014 1028 1051 1118 1574 1575 1585 1592 1600 2848 2892 3717 3718 3723 3760 3773 3774 3791 3792 3796", "B3LYP-D4_atoms_Å": "In 0.000 0.000 0.000; O -1.932 -0.322 -0.759; P -3.167 0.166 0.074; O -4.464 -0.267 -0.779; O -3.256 -0.603 1.376; O -3.119 1.678 0.210; O -0.704 -0.774 1.952; O 0.814 0.572 -1.989; O -0.559 2.084 0.533; O 0.719 -2.040 -0.479; O 1.976 0.400 0.912; H 1.585 1.166 -1.958; H -0.180 2.753 -0.062; H 2.207 1.343 0.986; H -0.448 -0.234 2.719; H 1.468 -2.083 -1.099; H -4.577 0.238 -1.602; H 0.169 0.999 -2.580; H -1.718 -0.762 1.906; H 2.731 -0.031 0.473; H 0.975 -2.574 0.293; H -1.569 2.113 0.411", "forms_compared_with_outer_waters": {"about": "Each is from its own search, and as DFT left it. Their free energies are by ωB97M-V and the learned potential's vibrations, and are unsure by about 10 kJ/mol. ", "forms": [{"form": "[In(HPO₄)(H₂O)₅]⁺", "spin": "singlet", "shape": "octahedral", "donors": {"phosphoryl O of HPO₄": 1, "H₂O": 5}, "the_ligands'_movable_protons_are_on": {"phosphoryl O": 1}, "free_energy_kJ_per_mol": 0}, {"form": "[In(HPO₄)(H₂O)₆]⁺", "spin": "singlet", "shape": "capped trigonal prismatic", "donors": {"phosphoryl O of HPO₄": 1, "H₂O": 6}, "the_ligands'_movable_protons_are_on": {"phosphoryl O": 1}, "free_energy_kJ_per_mol": 17}]}, "its_clusters_with_outer_waters": [{"hydrogen_bonds_given_to_the_outer_waters": 9, "hydrogen_bonds_taken_from_them": 5, "ωB97M-V_charge_on_them_e": 0.44, "B3LYP-D4_bonds_to_the_centre_Å": {"phosphoryl O of HPO₄": [2.144], "H₂O": [2.189, 2.209, 2.21, 2.215, 2.221]}, "ωB97M-V_chemical_potential_less_that_with_no_outer_waters_kJ_per_mol": -62.4}], "the_first_cluster's_B3LYP-D4_atoms_Å": "In 0.000 0.000 0.000; O -2.098 0.102 -0.433; P -3.146 0.395 0.692; O -4.544 0.603 -0.032; O -3.212 -0.823 1.619; O -2.816 1.692 1.403; O -0.528 -1.209 1.773; O 0.471 0.999 -1.913; O -0.222 2.005 0.849; O 0.324 -1.940 -1.031; O 2.125 -0.025 0.626; H 1.421 1.304 -1.907; H 0.395 2.358 1.557; H 2.273 0.145 1.605; H -0.262 -0.792 2.648; H 0.282 -1.814 -2.012; H -4.876 -0.199 -0.551; H 0.354 0.370 -2.668; H -1.523 -1.244 1.808; H 2.522 -0.910 0.423; H 1.225 -2.290 -0.821; H -1.164 2.076 1.166; O -0.168 -1.060 -3.551; H 0.044 -1.346 -4.452; H -1.140 -1.192 -3.422; O -4.440 -3.062 0.738; H -3.938 -2.278 1.084; H -3.763 -3.708 0.487; O -2.110 1.588 4.047; H -2.350 1.673 3.091; H -2.712 0.879 4.354; O -5.304 -1.528 -1.379; H -5.069 -2.195 -0.686; H -4.542 -1.556 -1.994; O 2.425 0.512 3.194; H 3.192 0.208 3.702; H 1.612 0.204 3.673; O 2.977 1.765 -1.380; H 2.928 1.181 -0.593; H 3.711 1.420 -1.910; O -1.448 -1.953 5.555; H -2.277 -1.649 5.110; H -1.329 -2.871 5.269; O -3.585 -0.808 4.273; H -3.523 -0.826 3.279; H -4.513 -0.979 4.490; O 0.009 -0.124 4.126; H -0.377 -0.822 4.711; H -0.680 0.593 4.106; O -2.693 -1.467 -2.574; H -2.485 -0.913 -1.777; H -2.522 -2.377 -2.287; O 2.844 -2.524 -0.158; H 2.943 -3.217 0.514; H 3.582 -2.651 -0.775; O 1.430 2.995 2.661; H 2.059 3.605 2.247; H 1.959 2.203 2.917"}], "run_times": ["a search by a learned potential (OrbMol-v2, with a cheap continuum), with single points by B3LYP-D4 in C-PCM water in PySCF, 3 runs (3 to 25 atoms): 18 to 179 s each on 8 vCPUs (AMD EPYC).", "relaxation of the likeliest forms by B3LYP-D4 in C-PCM water, in PySCF, 6 runs (19 to 25 atoms): 99 to 1,296 s each on 8 vCPUs (AMD EPYC, Intel Xeon).", "a search by a learned potential (OrbMol-v2, with a cheap continuum), with single points and forces by B3LYP-D4 in C-PCM water in PySCF (25 atoms): 411 s on 8 vCPUs (AMD EPYC).", "relaxation of the likeliest forms by B3LYP-D4 in C-PCM water, in PySCF, 2 runs (3 to 6 atoms): 17 to 89 s each on 4 vCPUs (AMD EPYC, Intel Xeon).", "vibrations by B3LYP-D4 in C-PCM water, in PySCF, 2 runs (3 to 6 atoms): 5 to 32 s each on 4 vCPUs (AMD EPYC).", "def2-TZVPD single points in PySCF, in four functionals in SMD water, and in ωB97M-V also in C-PCM and a vacuum, 14 runs (3 to 25 atoms): 11 to 1,163 s each on 4 vCPUs (AMD EPYC, Intel Xeon).", "vibrations by B3LYP-D4 in C-PCM water, in PySCF, 7 runs (19 to 25 atoms): 238 to 912 s each on 16 vCPUs (AMD EPYC, Intel Xeon).", "a search of outer waters by a learned potential (OrbMol-v2, with a cheap continuum), 9 runs (42 to 61 atoms): 477 to 1,235 s each on 32 vCPUs (AMD EPYC, Intel Xeon).", "relaxation with outer waters by B3LYP-D4 in C-PCM water, in PySCF, 8 runs (42 to 61 atoms): 444 to 1,352 s each on 16 vCPUs (AMD EPYC, Intel Xeon).", "def2-TZVPD single points in PySCF, in three functionals in SMD water, 5 runs (42 to 55 atoms): 458 to 1,727 s each on 16 vCPUs (AMD EPYC).", "def2-TZVPD single points in PySCF, in three functionals in SMD water, 4 runs (58 to 61 atoms): 771 to 1,051 s each on 32 vCPUs (AMD EPYC, Intel Xeon).", "vibrations with outer waters by B3LYP-D4 in C-PCM water, in PySCF, 10 runs (42 to 58 atoms): 1,220 to 2,506 s each on 32 vCPUs (AMD EPYC, Intel Xeon).", "a search by a learned potential (OrbMol-v2, with a cheap continuum), with single points by B3LYP-D4 in C-PCM water in PySCF (25 atoms): 304 s on 16 vCPUs (AMD EPYC).", "a search by a learned potential (OrbMol-v2, with a cheap continuum), with single points and forces by B3LYP-D4 in C-PCM water in PySCF, 2 runs (22 to 25 atoms): 488 to 640 s each on 16 vCPUs (AMD EPYC).", "relaxation with outer waters by B3LYP-D4 in C-PCM water, in PySCF (61 atoms): 1,010 s on 32 vCPUs (Intel Xeon)."]}